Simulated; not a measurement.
{"formula": "Ca5Pd2", "space_group": "C2/c", "property": "surface energy and work function", "of": {"face": "(1 1 0)", "termination": "Ca, with Pd at 1.02 Å beneath it as cut"}, "method": {"name": "r²SCAN on a slab", "program": "dft", "known_error": "In our r²SCAN tests, work functions were 0.2 eV too low on average and up to 0.7 (37 faces of 16 crystals), and five elements' mean surface energies within 21% of measurement; compounds' are untested."}, "notes": ["The surface stress is rough: in our test on one face of a metal, it went from 0.8 to 1.9 N/m with the mesh and the thickness.", "The cut parts a slightly buckled plane of atoms, and a face that ends in the whole plane can have very different values.", "The cut breaks 10.3 Ca–Ca (3.65 to 3.76 Å) and 8.8 Ca–Pd (2.94 to 3.19 Å) bonds per nm², for the two new faces together.", "The slab is bare and stoichiometric. A learned potential (PET-OMat) chose its cut and starting positions, from which r²SCAN relaxed it. A reconstruction may have been missed, and no other thickness was tried."], "structure": {"cell": {"a": 16.54, "b": 6.696, "c": 7.668, "beta": 97.27}, "sites": [["Ca", "4e", 0, 0.0743, 0.25], ["Ca", "8f", 0.091, 0.3943, 0.9169], ["Ca", "8f", 0.2163, 0.079, 0.3201], ["Pd", "8f", 0.1109, 0.2099, 0.5818]], "relaxed_in": "r²SCAN", "starting_structure": "a calculated one from the Materials Project", "slab": {"atoms": 28, "thickness_A": 12.4, "surface_cell": {"a": 7.67, "b": 8.92, "gamma": 96.7}}}, "values": {"surface_energy_J_per_m2": 0.71, "work_function_eV": 2.77, "tensile_surface_stress_averaged_over_directions_N_per_m": 0.1, "outer_atoms_move_out_from_slab_middle_A": {"Ca": -0.46}}, "ground_state": {"method": "r²SCAN", "program": "dft", "energy_above_hull_meV_per_atom": 0, "magnetic_order": "none"}, "run_times": {"this_property": ["The learned potential PET-OMat, first guess at the structure, which DFT may not use (14 atoms): 10 s on 4 vCPUs (AMD EPYC).", "The learned potential PET-OMat, screening and relaxations of candidate slabs, 3 runs (at most 112 atoms): from 47 s (1 face) to 7.2 min (15 faces) on 16 vCPUs (AMD EPYC), summing to 8.9 min.", "r²SCAN relaxation in a fixed cell, 3 runs (28 atoms, cell with vacuum): from 38 s (30 k-points, 3 steps) to 60 s (30 k-points, 5 steps) on 16 vCPUs (AMD EPYC), summing to 2.5 min.", "r²SCAN single point, 6 runs: from 52 s (28 atoms, 72 k-points, cell with vacuum) to 1.8 min (14 atoms, 616 k-points) on 16 vCPUs (AMD EPYC), summing to 7.0 min.", "Together these used 4.9 vCPU-hours.", "These runs were for 3 cuts of its faces together."]}}